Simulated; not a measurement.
{"formula": "Ba2Y3Si2O8F5", "space_group": "Pba2", "property": "band gap under pressure", "method": {"name": "r²SCAN, from cells of slightly less and more volume with the shape and atoms relaxed, at 0 K", "program": "dft", "known_error": "In our tests of r²SCAN on nine mostly stiff crystals without moments, the gap's dE/d ln V was on average 1.0 eV from the measured one and its dE/dP 7 meV per GPa, though a soft crystal's error per GPa can be many times that."}, "notes": ["The remaining notes are on the crystal's structure and ground state.", "The gap in r²SCAN is typically 20 to 30% too narrow, by our tests."], "values": {"gap_slope_with_pressure_meV_per_GPa": 52.3, "gap_slope_with_log_volume_eV": -4.97, "least_direct_gap_slope_with_log_volume_eV": -5.06, "hydrostatic_bulk_modulus_GPa": 95.1}, "structure": {"cell": {"a": 8.874, "b": 12.647, "c": 5.095}, "sites": [["Ba", "4c", 0.1414, 0.2945, 0], ["Y", "2a", 0, 0, 0.0042], ["Y", "4c", 0.1781, 0.5609, 0.444], ["Si", "4c", 0.0766, 0.8429, 0.4386], ["O", "4c", 0.0825, 0.8581, 0.7536], ["O", "4c", 0.0885, 0.1264, 0.3176], ["O", "4c", 0.1222, 0.7259, 0.3339], ["O", "4c", 0.1873, 0.9259, 0.2804], ["F", "2b", 0, 0.5, 0.1551], ["F", "4c", 0.0622, 0.4102, 0.6093], ["F", "4c", 0.2273, 0.0779, 0.8436]], "relaxed_in": "r²SCAN", "starting_structure": "a measured one from the Crystallography Open Database"}, "ground_state": {"method": "r²SCAN", "program": "dft", "energy_above_hull_meV_per_atom": 3, "band_gap_eV": 5.63, "magnetic_order": "none"}, "notes_on_the_results": {"notes": ["With 2% less and more volume (steps of 0.02 in ln V), and the shape and atoms relaxed, the pressure changes by +1.98 and −1.82 GPa, which is a bulk modulus of 95.1 GPa. Each 1% of volume changes a by 0.27%, b by 0.19% and c by 0.54%.", "The r²SCAN gap changes by +98 meV when squeezed and by −101 meV when stretched, so dE/d ln V is −4.97 eV and dE/dP is 52.3 meV per GPa.", "The least direct gap changes by +100 meV when squeezed and by −102 meV when stretched, so its dE/d ln V is −5.06 eV and its dE/dP is 53.3 meV per GPa."]}, "run_times": {"this_property": ["r²SCAN relaxation in a fixed cell, 6 runs (40 atoms, 72 k-points): from 47 s (2 steps) to 94 s (5 steps) on 16 vCPUs (AMD EPYC), summing to 6.9 min.", "r²SCAN single point with band energies, 3 runs (40 atoms, 24 k-points, bands at 27 k-points): 28 to 71 s each on 16 vCPUs (AMD EPYC), summing to 2.3 min.", "Together these used 2.4 vCPU-hours."]}}